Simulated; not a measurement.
{"formula": "MnSn2Te3", "space_group": "Pnma", "property": "Mössbauer parameters", "of": {"nucleus": "119Sn"}, "method": {"name": "r²SCAN+rVV10", "program": "dft", "known_error": "In our tests its isomer shifts missed 27 measured ones by 0.12 mm/s on average, and its splittings were typically a quarter off, and too large for tin(II)."}, "notes": ["The parameters are for atoms at rest. Velocities are for the γ ray of 23.87 keV. The splitting has the sign of eQVzz, for the excited level's tabulated quadrupole moment Q of −132 mb (Stone, IAEA, INDC(NDS)-0833, 2021). A site's number counts its element's sites in the structure's order.", "The hyperfine field rests on the calculated magnetic order, leaves out its orbital and dipolar parts, and isn't given as a value. At Sb in Pd₂MnSb it was 15% too large (Phys. Rev. C 13, OSTI 7362589).", "The isomer shift is against CaSnO₃ or SnO₂, from the density at the nucleus by a straight line that is fitted to the measured shifts of 27 sites. How well it ranks similar crystals hasn't been tested.", "Spin–orbit coupling is left out, which can move the gradients at and beside Sn and Te. In our tests it moved some heavy elements' by next to nothing, and Bi's in Bi₂Se₃ by over half.", "The gradients are those of the magnetic state, whose order, uneven filling of the orbitals or slight distortion can give a site a gradient or an asymmetry that the structure's symmetry forbids.", "The remaining notes are on the crystal's structure and ground state.", "Without a U, the gap in r²SCAN+rVV10 of a compound with moments on an open d shell can be several times too narrow.", "r²SCAN+rVV10 can choose the wrong magnetic order, or give one to a crystal that really has none."], "values": {"sites": {"Sn1": {"isomer_shift_mm_per_s": 3.41, "quadrupole_splitting_mm_per_s": -0.71, "Vzz_1e21_V_per_m2": 8.0, "asymmetry": 0.67, "Vzz_axis": "at 77° to its shortest bond (to Te)", "contact_hyperfine_field_T": null}, "Sn2": {"isomer_shift_mm_per_s": 3.51, "quadrupole_splitting_mm_per_s": -1.06, "Vzz_1e21_V_per_m2": 12.5, "asymmetry": 0.37, "Vzz_axis": "towards a neighbouring Te", "contact_hyperfine_field_T": null}}, "mean_isomer_shift_mm_per_s": 3.46}, "structure": {"cell": {"a": 9.376, "b": 4.346, "c": 18.856}, "sites": [["Mn", "4c", 0.1422, 0.25, 0.1431], ["Sn", "4c", 0.0842, 0.25, 0.7493], ["Sn", "4c", 0.2221, 0.25, 0.4871], ["Te", "4c", 0.0007, 0.25, 0.9058], ["Te", "4c", 0.2061, 0.25, 0.283], ["Te", "4c", 0.3997, 0.25, 0.0764]], "relaxed_in": "r²SCAN+rVV10", "starting_structure": "a calculated one from the Alexandria database"}, "ground_state": {"method": "r²SCAN+rVV10", "program": "dft", "energy_above_hull_meV_per_atom": 82, "magnetic_order": "antiferromagnetic"}, "notes_on_the_results": {"notes": ["At Sn1 the calculation gives a contact hyperfine field of size 0.5 T.", "At Sn2 the calculation gives a contact hyperfine field of size 1.2 T.", "By Löwdin's projections, Sn1's valence shell holds 1.88 s and 2.02 p electrons, of which the p orbital along the axis of Vzz holds 0.63 electrons, and the two across it 0.70 each on average; Sn2's valence shell holds 1.90 s and 1.90 p electrons, of which the p orbital along the axis of Vzz holds 0.57 electrons, and the two across it 0.67 each on average. These counts move charge from anions to cations, so they compare only between sites with like neighbours, and to about 0.03 electron. In our tests an imbalance of under 0.2 electron followed the gradient poorly. In a few test crystals an s electron was worth about +3.6 mm/s of shift, and a p electron −0.4."]}, "run_times": {"this_property": ["r²SCAN+rVV10 single point with electric field gradients (48 atoms, 24 k-points, spin-polarised): 5.6 min on 16 vCPUs (AMD EPYC).", "r²SCAN+rVV10 single point (48 atoms, 24 k-points, spin-polarised): 7.7 min on 16 vCPUs (AMD EPYC).", "Together these used 3.5 vCPU-hours."]}}